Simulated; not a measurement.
{"formula": "MoNiRu", "space_group": "P2_1/m", "property": "Bader charges", "method": {"name": "r²SCAN, with Bader's analysis of the density", "program": "our DFT code", "known_error": "In our tests on over 100 crystals, our DFT code's and VASP's mean charges of an element differed by 0.01 e in the median, and by about 0.3 e at most, in perchlorates, where our DFT code's match a calculation with all the electrons."}, "notes": ["A Bader charge is not an oxidation state: in a salt it's usually smaller, and in an alloy it also counts how the atoms share the space.", "Our own script averages the atoms' charges, and gives any maximum of the density on a bond between two like atoms of a non-metal or metalloid to those atoms.", "Electrons between the atoms, as in an electride, count as an atom's unless the density has a maximum there."], "structure": {"cell": {"a": 4.604, "b": 4.241, "c": 4.634, "beta": 119.1}, "sites": [["Mo", "2e", 0.177, 0.25, 0.182], ["Ni", "2e", 0.4926, 0.25, 0.8471], ["Ru", "2e", 0.8189, 0.25, 0.4887]], "relaxed_in": "r²SCAN", "starting_structure": "a calculated one from the Alexandria database"}, "values": {"mean_charges_e": {"Mo": 0.65, "Ni": -0.23, "Ru": -0.42}, "mean_basin_volumes_Å3": {"Mo": 13.3, "Ni": 11.3, "Ru": 14.9}}, "ground_state": {"method": "r²SCAN", "program": "our DFT code", "energy_above_hull_meV_per_atom": 22, "magnetic_order": "none"}, "run_times": {"this_property": ["Our DFT code, r²SCAN single point with Bader charges (6 atoms, 1,152 k-points): 44 s on 4 vCPUs (AMD EPYC)."]}}